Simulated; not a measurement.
{"formula": "CsBa2Ta3O10", "space_group": "P4/mmm", "property": "point defect", "of": {"defect": "interstitial H"}, "method": {"name": "HSE06 supercell at one k-point, with the atoms held where r²SCAN left them after a search in PBEsol, and corrected for its size", "program": "VASP 6.6.1, with our DFT code for the band gap and the permittivities, and pydefect 0.10.1 for the correction", "known_error": "Hydrogen's levels were 0.09 eV from measured ones on average in eight semiconductors, though in wide gaps it came out deep where a shallow state is also seen."}, "notes": ["Charges from +1 to −1 were calculated, in a supercell of 128 atoms whose images lie 11.2 Å apart. There, at one mean-value k-point, away from Γ, VASP relaxed eleven defect structures with PBEsol, and then, with r²SCAN, the best at each charge that the defect held. A relaxation stops, often at its first step in the second functional, once it is predicted to gain under 4 meV more in the first or 8 meV in the second, and that gain is counted. One that runs out of steps may have up to 50 meV left. The size correction (after Kumagai and Oba) uses a static permittivity of 15 to 35 by axis.", "Only its likeliest places were calculated, so a lower one may have been missed. Only the nearest neighbours are listed, so longer bonds may be left out.", "A shallow level's depth isn't the hybrid's own, since the model takes its mass and permittivity from the study in r²SCAN. In such a compound of Ta, HSE06's gap may be too wide as well as too narrow, and the levels' depths err with it.", "The remaining notes are on the crystal's structure and ground state.", "The gap in r²SCAN is typically 20 to 30% too narrow, by our tests."], "caution": "Some of these results are doubtful; see the notes after them.", "values": {"host_band_gap_eV": 3.38, "stable_charges": [1, 0], "transition_levels": [{"charges": "+1/0", "above_valence_band_eV": 3.38, "below_conduction_band_eV": 0.0, "kind": "shallow donor"}]}, "structure": {"cell": {"a": 3.963, "c": 15.901}, "sites": [["Cs", "1a", 0, 0, 0], ["Ba", "2g", 0, 0, 0.3566], ["Ta", "1d", 0.5, 0.5, 0.5], ["Ta", "2h", 0.5, 0.5, 0.2109], ["O", "2e", 0, 0.5, 0.5], ["O", "2h", 0.5, 0.5, 0.1001], ["O", "2h", 0.5, 0.5, 0.376], ["O", "4i", 0, 0.5, 0.2357]], "relaxed_in": "r²SCAN", "starting_structure": "a calculated one, made by putting other elements into a structure from the Materials Project or the Crystallography Open Database and relaxing it with the learned potential PET-OMat"}, "ground_state": {"method": "r²SCAN", "program": "our DFT code", "energy_above_hull_meV_per_atom": 0, "magnetic_order": "none"}, "notes_on_the_results": {"notes": ["VASP then ran HSE06 on two of the defect's structures and on the perfect cell, with the atoms held. Those are the states that were stable in r²SCAN or might become so, and the hybrid hasn't tested any other charge. The valence-band top is the perfect cell's highest level, moved by r²SCAN's step from its k-point to the true top, and the gap of 3.4 eV is HSE06's by our DFT code. These values leave out spin–orbit coupling, which hardly changes the ground state's gap.", "As the Fermi level rises through the gap, the defect's charge goes from +1 to 0. (+1/0) is shallow: no deeper state of its electron was found, and a hydrogen-like model with a calculated band mass of 0.44 free-electron masses binds it by under 0.01 eV. No negative state was found to be stable in the gap.", "Counting from the valence-band top, the study from r²SCAN's energies, in the same gap, has (+1/0) shallow, under 0.01 eV from the conduction-band bottom by a hydrogen-like model.", "At a charge of +1, it has 1 O at 0.96 Å.", "In HSE06 some of the charge is in a band at a charge of 0, so that state is left out.", "These further numbers aren't settled. A state at a charge of 0 isn't counted, since some of the charge is in a band. If it is counted, then by HSE06's own states, at +1 and 0, (+1/0) lies 0.27 eV inside the conduction band. The energy of so spread an electron depends on the cell. At its one k-point, the perfect crystal's lowest empty level lies 0.39 eV above the conduction-band bottom, and the electron gains up to 0.07 eV by exchange with itself."]}, "run_times": {"this_property": ["Our DFT code, HSE06 single point with band energies (16 atoms, 36 k-points, bands at 3 k-points): 77 s on 16 vCPUs (Intel Xeon).", "Our DFT code, r²SCAN single point with band energies (16 atoms, 98 k-points, bands at 4 k-points): 19 s on 4 vCPUs (Intel Xeon).", "Our DFT code, r²SCAN DFPT Γ-point phonons, permittivity and Born charges with their ground state (16 atoms, 64 k-points, further k-points of its own for the field's response): 50 s on 16 vCPUs (Intel Xeon).", "pydefect, finite-size charge corrections, 13 runs: 2 to 5 s each on 4 vCPUs, summing to 32 s.", "Its runs, timed or not, include those on the perfect crystal, and the semilocal search for the defect's structures."]}}